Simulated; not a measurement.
{"formula": "V4O3F9", "space_group": "P1", "property": "magnetic ordering temperature, exchange couplings and magnons", "method": {"name": "r²SCAN+U (U = 1 eV on V) fit to collinear orders' energies, with a classical Monte Carlo", "program": "The DFT code and UppASD 6.0.2", "known_error": "On oxides and fluorides with a U it was mostly too low, and came within a quarter of the measured ordering temperature for 7 of 9 in our first test but only 1 of 11 in a second, where it gave 0.1 to 2 times the measured one, and it was far too high for a ferromagnetic iodide."}, "notes": ["These values belong to the calculated collinear order, which may well not be the real one, and another order would have others.", "The couplings are from the energies of collinear orders, with the relaxed crystal held. 23 runs were made, in cells of up to 32 atoms. The k-meshes have 24 to 60 points.", "The Curie–Weiss temperature is much rougher than an ordering temperature, and can have the wrong sign where couplings compete.", "A coupling's neighbours are the number of such pairs that an atom of its first site has, on average.", "With a U the couplings and magnons may still be too strong. Classical spins order too low, which can hide that in the temperature.", "An element's sites are numbered as they come in the structure.", "The remaining notes are on the crystal's structure and ground state.", "In our tests on five chlorides and bromides, the gap in r²SCAN with a U was up to 1.5 eV too narrow. We have tested no fluoride, whose gap may be several eV too narrow.", "r²SCAN+U can choose the wrong magnetic order, or give one to a crystal that really has none."], "caution": "Some of these results are doubtful; see the notes after them.", "values": {"curie_temperature_K": null, "mean_field_temperature_K": null, "curie_weiss_temperature_K": 260, "model_keeps_the_order": null, "magnon_bandwidth_meV": null, "mean_spins_with_what_they_induce_μB": {"V1": 2.0, "V2": 1.0, "V3": 1.0, "V4": 1.0}, "chief_couplings": [{"pair": "V3–V4", "distance_Å": 3.46, "neighbours": 1, "J_meV": 29.0}, {"pair": "V1–V4", "distance_Å": 3.53, "neighbours": 1, "J_meV": 49.9}, {"pair": "V1–V4", "distance_Å": 3.75, "neighbours": 1, "J_meV": 3.2}, {"pair": "V1–V2", "distance_Å": 3.53, "neighbours": 1, "J_meV": 46.2}, {"pair": "V1–V2", "distance_Å": 3.76, "neighbours": 1, "J_meV": 3.1}, {"pair": "V2–V4", "distance_Å": 5.01, "neighbours": 1, "J_meV": -3.2}, {"pair": "V1–V3", "distance_Å": 5.05, "neighbours": 1, "J_meV": 2.4}]}, "structure": {"cell": {"a": 5.137, "b": 5.284, "c": 8.927, "alpha": 73.42, "beta": 89.51, "gamma": 61.31}, "sites": [["V", "1a", 0, 0, 0], ["V", "1a", 0.2362, 0.4783, 0.7511], ["V", "1a", 0.4998, 0.9803, 0.4892], ["V", "1a", 0.7612, 0.5252, 0.2491], ["O", "1a", 0.096, 0.2627, 0.834], ["O", "1a", 0.5383, 0.7654, 0.3791], ["O", "1a", 0.9044, 0.7379, 0.1642], ["F", "1a", 0.0297, 0.7693, 0.865], ["F", "1a", 0.0707, 0.253, 0.431], ["F", "1a", 0.4188, 0.7372, 0.0796], ["F", "1a", 0.4242, 0.7473, 0.6732], ["F", "1a", 0.4706, 0.2476, 0.6206], ["F", "1a", 0.5693, 0.2688, 0.3318], ["F", "1a", 0.583, 0.263, 0.919], ["F", "1a", 0.9269, 0.7613, 0.5723], ["F", "1a", 0.9717, 0.2263, 0.1383]], "relaxed_in": "r²SCAN+U (U = 1 eV on V)", "starting_structure": "a calculated one from the Alexandria database"}, "ground_state": {"method": "r²SCAN+U", "program": "dft", "energy_above_hull_meV_per_atom": 1, "magnetic_order": "ferromagnetic", "kind_of_order_is_decided_in_this_method": false}, "notes_on_the_results": {"notes": ["They are fitted to E = −Σ J e·e over pairs of unit vectors, so a positive J favours parallel spins. There are 16 couplings, out to 5.1 Å, which take in those of longer bonds. Of the couplings, 9 are too small to tell from none, and taken as none. The fit misses the energies by 1.1 meV per spin, where those energies span 69 meV per spin. With only 7 of the couplings it misses by 1.5, so the others may be standing in for something else, and the results are rough.", "All of one atom's couplings add up to: V1 +105, V2 +46.2, V3 +31.4, V4 +78.9 meV.", "Cooled in UppASD, the model ends in a spiral or canted state, 1.6 meV per spin below this order. That gain is 4.6% of the cooled state's energy. In that state the V2–V4 pairs at 5.01 Å that are parallel in this order have a mean cosine of −1.00. The gain is under twice what the fit misses its own energies by, so it doesn't show which state is really lower.", "In a classical Monte Carlo (UppASD) the cooled state orders at 32 K, against 302 K in mean field. Since that state isn't the collinear order that was calculated, neither of its temperatures is given as a value. In one direction the order has next to no stiffness, so the Monte Carlo's figure depends much on the shape of the sample that was simulated, and isn't given as a value.", "With the same couplings, quantum spins that all had one S would have mean-field and Curie–Weiss temperatures (S + 1)/S times as large as these classical ones. But the model's moments differ in size, and if the real spins do too, no such factor holds.", "The remaining notes are on the crystal's structure and ground state.", "The magnetic order is undecided, since the lowest states are too close to rank with confidence."]}, "run_times": {"this_property": ["r²SCAN+U single point, 23 runs (spin-polarised): from 13 s (16 atoms, 60 k-points) to 51 s (32 atoms, 30 k-points) on 16 vCPUs, summing to 11 min.", "UppASD, classical Heisenberg Monte Carlo temperature scan with the model's ground state (4 spins and 7 couplings per cell, supercells of some thousands of spins): 3.4 min on 16 vCPUs (Intel Xeon).", "Together these used 4.0 vCPU-hours."]}}